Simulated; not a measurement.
{"formula": "Sc3Mg", "space_group": "Immm", "property": "Bader charges", "method": {"name": "r²SCAN, with Bader's analysis of the density", "program": "our DFT code", "known_error": "In our tests on over 100 crystals, our DFT code's and VASP's mean charges of an element differed by 0.01 e in the median, and by about 0.3 e at most, in perchlorates, where our DFT code's match a calculation with all the electrons."}, "notes": ["A Bader charge is not an oxidation state: in a salt it's usually smaller, and in an alloy it also counts how the atoms share the space.", "Our own script averages the atoms' charges, and gives any maximum of the density on a bond between two like atoms of a non-metal or metalloid to those atoms.", "Electrons between the atoms, as in an electride, count as an atom's unless the density has a maximum there."], "caution": "Some of these results are doubtful; see the notes after them.", "structure": {"cell": {"a": 3.643, "b": 5.013, "c": 10.525}, "sites": [["Sc", "2a", 0, 0, 0], ["Sc", "4j", 0.5, 0, 0.2668], ["Mg", "2c", 0.5, 0.5, 0]], "relaxed_in": "r²SCAN", "starting_structure": "a calculated one from the Alexandria database"}, "values": {"mean_charges_e": {"Sc": null, "Mg": -1.17}, "mean_basin_volumes_Å3": {"Sc": 19.8, "Mg": 30.0}, "electrons_outside_the_atoms_per_formula_unit": null}, "ground_state": {"method": "r²SCAN", "program": "our DFT code", "energy_above_hull_meV_per_atom": 43, "magnetic_order": "none"}, "notes_on_the_results": {"notes": ["The density has maxima away from the nuclei, whose 0.81 electrons per formula unit belong to no atom.", "Some are so faint that a small change of the density could remove them. Sc has +0.66 e with them and about +0.39 without, so its charge is not settled.", "The basins leave out 7% of the cell, where the density is under 0.001 electrons per bohr³ or belongs to no atom.", "The remaining notes are on the crystal's structure and ground state.", "Another structure of this formula, one from Alexandria in space group P4/mmm, lies 20 meV per atom below the crystal."]}, "run_times": {"this_property": ["Our DFT code, r²SCAN single point with Bader charges (4 atoms, 2,560 k-points): 52 s on 4 vCPUs (Intel Xeon)."]}}